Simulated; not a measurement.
{"formula": "KSrTiF6", "space_group": "Imma", "property": "band gap", "method": {"name": "HSE06, without phonons or spin–orbit coupling", "program": "dft", "known_error": "In our tests on 44 magnetic insulators of 3d metals, HSE06 missed the measured gap, mostly an edge of absorption, by 0.7 eV on average, and was usually too wide."}, "notes": ["Excitations within a partly filled d shell can absorb light far below this gap.", "Coordinates of k are in the reciprocal axes of the conventional cell.", "The remaining notes are on the crystal's structure and ground state.", "r²SCAN+U can choose the wrong magnetic order, or give one to a crystal that really has none.", "A U can give moments to a compound with one d electron that really has none, as it does the metal SrVO₃, and VO₂, whose ions really pair."], "caution": "The crystal's structure or ground state is in some doubt; see the notes after the results.", "structure": {"cell": {"a": 7.473, "b": 7.796, "c": 10.184}, "sites": [["K", "4e", 0, 0.25, 0.5964], ["Sr", "4a", 0, 0, 0], ["Ti", "4c", 0.25, 0.25, 0.25], ["F", "4e", 0, 0.25, 0.1705], ["F", "4e", 0, 0.25, 0.8681], ["F", "16j", 0.2102, 0.0703, 0.3787]], "relaxed_in": "r²SCAN+U (U = 1.4 eV on Ti)", "starting_structure": "a calculated one from the Alexandria database"}, "values": {"band_gap_eV": 3.26, "gap_type": "direct", "valence_top_at": "zone-boundary point k = (0, 0, 1)", "conduction_bottom_at": "zone-boundary point k = (0, 0, 1)", "least_direct_gap_eV": 3.26, "sizes_of_the_largest_moments_within_atomic_spheres_μB": {"Ti": 0.71}}, "ground_state": {"method": "r²SCAN+U", "program": "dft", "energy_above_hull_meV_per_atom": 68, "band_gap_eV": 2.03, "magnetic_order": "ferromagnetic", "kind_of_order_is_decided_in_this_method": false}, "notes_on_the_results": {"notes": ["Both edges belong to the majority spin.", "The valence bands are as high at the zone-boundary point k = (0.5, 0, 0.5), to within 0.01 eV.", "The remaining notes are on the crystal's structure and ground state.", "The magnetic order is undecided, since the lowest states are too close to rank with confidence."]}, "run_times": {"this_property": ["HSE06 single point with band energies (18 atoms, 3×3×3 k-mesh, bands at 5 k-points, spin-polarised): 28 s on 16 vCPUs (AMD EPYC)."]}}